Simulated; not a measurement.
{"formula": "Ag2ZnF6", "space_group": "P2_1/c", "property": "magnetic ordering temperature, exchange couplings and magnons", "method": {"name": "r²SCAN fit to collinear orders' energies, with a classical Monte Carlo", "program": "The DFT code and UppASD 6.0.2", "known_error": "Our tests had too few crystals with such spins to give its error."}, "notes": ["The couplings are from the energies of collinear orders, with the relaxed crystal held. 22 runs were made, in cells of up to 36 atoms. The k-meshes have 18 to 36 points.", "The magnons are from linear spin-wave theory without anisotropy.", "The Curie–Weiss temperature is much rougher than an ordering temperature, and can have the wrong sign where couplings compete.", "A coupling's neighbours are the number of such pairs that an atom of its first site has, on average.", "With the same couplings, quantum spins S would have mean-field and Curie–Weiss temperatures (S + 1)/S times as large as these classical ones.", "The remaining notes are on the crystal's structure and ground state.", "r²SCAN can choose the wrong magnetic order, or give one to a crystal that really has none."], "caution": "The crystal's structure or ground state is in some doubt; see the notes after the results.", "structure": {"cell": {"a": 5.507, "b": 5.167, "c": 10.424, "beta": 118.04}, "sites": [["Ag", "4e", 0.3049, 0.0658, 0.8128], ["Zn", "2a", 0, 0, 0], ["F", "4e", 0.0221, 0.2398, 0.363], ["F", "4e", 0.262, 0.695, 0.4555], ["F", "4e", 0.3526, 0.1478, 0.1827]], "relaxed_in": "r²SCAN", "starting_structure": "a calculated one from the Alexandria database"}, "values": {"neel_temperature_K": 84, "mean_field_temperature_K": 181, "curie_weiss_temperature_K": -160, "model_keeps_the_order": true, "magnon_bandwidth_meV": 94, "fastest_magnon_speed_km_per_s": 39, "slowest_magnon_speed_km_per_s": 7.7, "mean_spins_with_what_they_induce_μB": {"Ag": 1.0}, "chief_couplings": [{"pair": "Ag–Ag", "distance_Å": 3.52, "neighbours": 1, "spins": "parallel", "J_meV": 0.8}, {"pair": "Ag–Ag", "distance_Å": 3.94, "neighbours": 2, "spins": "parallel", "J_meV": 1.7}, {"pair": "Ag–Ag", "distance_Å": 3.96, "neighbours": 2, "spins": "opposed", "J_meV": -20.1}, {"pair": "Ag–Ag", "distance_Å": 5.17, "neighbours": 2, "spins": "parallel", "J_meV": -0.6}, {"pair": "Ag–Ag", "distance_Å": 5.55, "neighbours": 2, "spins": "opposed", "J_meV": 0.09}, {"pair": "Ag–Ag", "distance_Å": 5.84, "neighbours": 2, "spins": "parallel", "J_meV": -0.09}, {"pair": "Ag–Ag", "distance_Å": 6.15, "neighbours": 2, "spins": "opposed", "J_meV": 0.06}, {"pair": "Ag–Ag", "distance_Å": 6.27, "neighbours": 1, "spins": "opposed", "J_meV": -4.1}, {"pair": "Ag–Ag", "distance_Å": 6.42, "neighbours": 2, "spins": "parallel", "J_meV": -0.1}]}, "ground_state": {"method": "r²SCAN", "program": "dft", "energy_above_hull_meV_per_atom": 70, "magnetic_order": "antiferromagnetic"}, "notes_on_the_results": {"notes": ["They are fitted to E = −Σ J e·e over pairs of unit vectors, so a positive J favours parallel spins. There are 13 couplings, out to 7.3 Å, which take in those of longer bonds. Of the couplings, 4 are too small to tell from none, and taken as none. The fit has no separate term for 2 bonds within that reach, the shortest at 6.79 Å, so their couplings are either missing or taken in by others. The fit misses the energies by 0.07 meV per spin, where those energies span 49 meV per spin. Divalent silver is like divalent copper, for which KCuF₃ came out over four times too warm, and it has hardly been tested here.", "All of one atom's couplings add up to: Ag +46.7 meV. In such a sum each counts as positive where it favours this order. In the model, parallel spins lie 44 meV per spin above this order, with the structure held.", "In the model this order is stable against every small turn, so no spiral, canting or other order lies lower.", "The remaining notes are on the crystal's structure and ground state.", "Without a U, the gap in r²SCAN of a compound with moments on an open d shell can be several times too narrow."]}, "run_times": {"this_property": ["r²SCAN single point, 19 runs (spin-polarised): from 8 s (18 atoms, 36 k-points) to 16 s (36 atoms, 20 k-points) on 16 vCPUs (AMD EPYC), summing to 4.0 min.", "r²SCAN single point, 3 runs (18 atoms, 36 k-points, spin-polarised): 21 to 30 s each on 4 vCPUs (AMD EPYC), summing to 78 s.", "UppASD, classical Heisenberg Monte Carlo temperature scan with the model's ground state and spin waves (8 spins and 64 couplings per cell, supercells of some thousands of spins): 21 s on 16 vCPUs (AMD EPYC).", "Together these used 75 vCPU-minutes."]}}